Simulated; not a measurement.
{"formula": "AcO(NO3)", "space_group": "Pmmn", "property": "effective masses", "method": {"name": "r²SCAN without spin–orbit coupling or phonons, as the bare bands' conductivity masses, averaged over each edge's carriers at 300 K", "program": "The DFT code and BoltzTraP2 26.3.1", "known_error": "We have no test on bands as narrow as its electrons', whose masses depend strongly on the functional, and whose real carriers often hop as small polarons, while in our tests the holes' masses of nine semiconductors were 13% off HSE06's."}, "notes": ["A carrier's mass is the harmonic mean over directions.", "The distance to the next band is the least at one k-point, among the states within 0.1 eV of the edge.", "Spin–orbit coupling on its heavy atoms can change the masses markedly.", "Coordinates of k are in the reciprocal axes of the conventional cell.", "The remaining notes are on the crystal's structure and ground state.", "The gap in r²SCAN is typically 20 to 30% too narrow, by our tests."], "structure": {"origin_choice": 2, "cell": {"a": 4.211, "b": 4.837, "c": 8.225}, "sites": [["Ac", "2a", 0.25, 0.25, 0.136], ["N", "2a", 0.25, 0.25, 0.6274], ["O", "2a", 0.25, 0.25, 0.4783], ["O", "2b", 0.25, 0.75, 0.0267], ["O", "4e", 0.25, 0.0269, 0.706]], "relaxed_in": "r²SCAN", "starting_structure": "a calculated one, made by putting other elements into a structure from the Materials Project or the Crystallography Open Database and relaxing it with the learned potential PET-OMat"}, "values": {"electron_mass_mₑ": 7.1, "electron_masses_by_direction_mₑ": {"along b": 4.7, "along a": 6.4, "along c": 20}, "electron_density_of_states_mass_mₑ": 10, "effective_density_of_conduction_states_at_300_K_per_cm3": 8.2e+20, "conduction_bottom_at": "Γ", "distance_to_the_next_conduction_band_eV": 0.54, "hole_mass_mₑ": 2.8, "hole_masses_by_direction_mₑ": {"along b": 1.6, "along a": 3.7, "along c": 5.5}, "hole_density_of_states_mass_mₑ": 3.2, "effective_density_of_valence_states_at_300_K_per_cm3": 1.4e+20, "valence_top_at": "zone-boundary point k = (0, 0, 0.5)", "distance_to_the_next_valence_band_eV": 0.0}, "ground_state": {"method": "r²SCAN", "program": "dft", "energy_above_hull_meV_per_atom": 0, "magnetic_order": "none"}, "run_times": {"this_property": ["r²SCAN single point with band energies, 2 runs (12 atoms, 72 k-points): 17 s (bands at 1 k-point) and 20 s (bands at 69 k-points) on 4 vCPUs (Intel Xeon).", "r²SCAN single point with band energies, 4 runs (12 atoms, 72 k-points): from 14 s (bands at 278 k-points) to 18 s (bands at 320 k-points) on 16 vCPUs (Intel Xeon), summing to 63 s.", "BoltzTraP2, band interpolation and Boltzmann transport (12 atoms, 6 bands, 550 irreducible k-points): 8 s on 4 vCPUs (AMD EPYC).", "Together these used 20 vCPU-minutes."]}}